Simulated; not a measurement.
{"formula": "NaZn4P3", "space_group": "R-3m", "property": "orbital make-up of the electronic states", "method": {"name": "r²SCAN, with Löwdin's projections of the states", "program": "our DFT code", "known_error": "In our tests on 61 crystals, our DFT code and VASP agreed within 0.05 eV on a centre and 1 point on a share nine times in ten, but another choice of orbitals often changes a share by 10 to 60% of itself, and typically moves a centre by 0.1 eV, or by 0.3 for an early metal's d and 0.7 for a metal's p."}, "notes": ["Our DFT code projects the states on free atoms' orbitals, made orthogonal by Löwdin's method, and our own script averages over energy, so counts and shares are approximate.", "A shell's centre is the mean energy of the middle 80% of its filled states, over all its element's atoms, and its marks are the means around their 10% and 90% points. Its count includes its share of the bonds, so a formally empty shell has one too.", "In our tests against measurement (in arXiv:1505.05245 and arXiv:2007.11150), r²SCAN put the d states of Zn and Cd 1.6 to 3.2 eV too high.", "Energies are from the valence-band top, and states are counted down to −17 eV. A shell may have gaps between its marks, so its centre is a mean and needn't be a level. Weight in a distant band can pull a mark far out, and the centre too.", "The shares of the highest filled and the lowest empty state are means over any states that are degenerate with them. Those within 0.3 eV can differ, since a flatter band nearby can outweigh that state."], "caution": "Some of these results are doubtful; see the notes after them.", "structure": {"cell": {"a": 3.993, "c": 32.055}, "sites": [["Na", "3a", 0, 0, 0], ["Zn", "6c", 0, 0, 0.1986], ["Zn", "6c", 0, 0, 0.4062], ["P", "3b", 0, 0, 0.5], ["P", "6c", 0, 0, 0.2722]], "relaxed_in": "r²SCAN", "starting_structure": "a calculated one, made by putting other elements into a structure from the Materials Project or the Crystallography Open Database and relaxing it with the learned potential PET-OMat"}, "values": {"filled_shells": {"Zn 3d": {"electrons_per_atom": 10.0, "centre_eV": -7.45, "lower_mark_eV": -7.9, "upper_mark_eV": -6.9}, "P 3p": {"electrons_per_atom": 4.8, "centre_eV": -3.02, "lower_mark_eV": -6.5, "upper_mark_eV": -1.0}}, "shares_within_0.3_eV_of_the_valence_band_top_percent": {"P 3p": 88, "Zn 3d": 7, "the rest": 5}, "shares_within_0.3_eV_of_the_conduction_band_bottom_percent": {"P 3p": 19, "Zn 3d": 1, "the rest": 80}, "shares_of_the_highest_filled_state_percent": {"P 3p": 89, "Zn 3d": 7, "the rest": 4}, "shares_of_the_lowest_empty_state_percent": {"P 3p": 17, "Zn 3d": 1, "the rest": 83}}, "ground_state": {"method": "r²SCAN", "program": "our DFT code", "energy_above_hull_meV_per_atom": 0, "magnetic_order": "none"}, "notes_on_the_results": {"notes": ["The rest of the states lies in shells that aren't named, such as most elements' outer s, or in no orbital, as between the atoms. At the conduction-band bottom it is so large that the named shells are a poor description. Most metals' empty p shells aren't projected on, so their neighbours' counts and shares take in part of that weight.", "The remaining notes are on the crystal's structure and ground state.", "Learned potentials relaxed some other structures of this formula and put them higher, and DFT didn't calculate them, so one may still be lower.", "At its size, the gap in r²SCAN is typically 20 to 40% too narrow, by our tests, and can be under half the real one."]}, "run_times": {"this_property": ["Our DFT code, r²SCAN single point with density of states (8 atoms, 9×9×9 k-mesh, 16×16×16 k-mesh for the density of states): 19 s on 16 vCPUs (Intel Xeon)."]}}